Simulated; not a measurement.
{"formula": "C17H12O4", "space_group": "P-1", "property": "effective masses", "method": {"name": "r²SCAN+rVV10 without spin–orbit coupling or phonons, as the bare bands' conductivity masses, averaged over each edge's carriers at 300 K", "program": "The DFT code and BoltzTraP2 26.3.1"}, "notes": ["A carrier's mass is the harmonic mean over directions.", "The distance to the next band is the least at one k-point, among the states within 0.1 eV of the edge.", "Coordinates of k are in the reciprocal axes of the conventional cell.", "The remaining notes are on the crystal's structure and ground state.", "In a crystal of molecules, the gap in r²SCAN+rVV10 was typically 35 to 45% narrower than by G₀W₀ in our tests."], "values": {"electron_mass_mₑ": 7.7, "electron_masses_by_direction_mₑ": {"at 2° from the normal to the ab plane": 4.9, "at 5° from [110]": 7.8, "at 21° from the normal to the bc plane": 18}, "electron_density_of_states_mass_mₑ": 7.8, "effective_density_of_conduction_states_at_300_K_per_cm3": 5.5e+20, "conduction_bottom_at": "near k = (−0.03, 0.29, 0.53)", "distance_to_the_next_conduction_band_eV": 0.01, "hole_mass_mₑ": 3.5, "hole_masses_by_direction_mₑ": {"at 11° from the normal to the ab plane": 2.2, "at 13° from [1−10]": 3.1, "at 11° from [110]": 15}, "hole_density_of_states_mass_mₑ": 4.1, "effective_density_of_valence_states_at_300_K_per_cm3": 2.1e+20, "valence_top_at": "zone-boundary point k = (0.5, 0.5, 0.5)", "distance_to_the_next_valence_band_eV": 0.19}, "structure": {"cell": {"a": 7.283, "b": 9.642, "c": 11.284, "alpha": 63.88, "beta": 77.18, "gamma": 63.06}, "sites": [["C", "2i", 0.1018, 0.3777, 0.3737], ["C", "2i", 0.106, 0.272, 0.5063], ["C", "2i", 0.2377, 0.4569, 0.323], ["C", "2i", 0.2404, 0.2504, 0.5902], ["C", "2i", 0.2415, 0.1452, 0.7316], ["C", "2i", 0.2442, 0.1542, 0.9365], ["C", "2i", 0.2506, 0.9, 0.9288], ["C", "2i", 0.253, 0.984, 0.7869], ["C", "2i", 0.247, 0.9921, 1.0034], ["C", "2i", 0.2468, 0.2447, 0.0053], ["C", "2i", 0.2518, 0.9183, 0.1416], ["C", "2i", 0.2493, 0.1676, 0.1423], ["C", "2i", 0.2518, 0.0061, 0.2104], ["C", "2i", 0.2565, 0.4133, 0.9378], ["C", "2i", 0.2822, 0.8842, 0.7086], ["C", "2i", 0.3738, 0.434, 0.4059], ["C", "2i", 0.3719, 0.3345, 0.5395], ["H", "2i", 0.0002, 0.7894, 0.4537], ["H", "2i", 0.0101, 0.5991, 0.6897], ["H", "2i", 0.14, 0.8745, 0.7046], ["H", "2i", 0.2381, 0.5361, 0.2188], ["H", "2i", 0.2389, 0.5931, 0.9798], ["H", "2i", 0.2528, 0.2354, 0.1963], ["H", "2i", 0.2574, 0.7913, 0.1908], ["H", "2i", 0.2562, 0.9503, 0.3173], ["H", "2i", 0.3377, 0.9378, 0.6081], ["H", "2i", 0.3927, 0.7547, 0.7572], ["H", "2i", 0.4835, 0.4915, 0.3649], ["H", "2i", 0.4724, 0.32, 0.6057], ["O", "2i", 0.2205, 0.4851, 0.0224], ["O", "2i", 0.2368, 0.2285, 0.8035], ["O", "2i", 0.2564, 0.7544, 0.9872], ["O", "2i", 0.2953, 0.4774, 0.8209]], "relaxed_in": "r²SCAN+rVV10", "starting_structure": "a measured one from the Crystallography Open Database"}, "ground_state": {"method": "r²SCAN+rVV10", "program": "dft", "energy_above_hull_meV_per_atom": 208, "magnetic_order": "none"}, "notes_on_the_results": {"notes": ["The remaining notes are on the crystal's structure and ground state.", "Its volume ends 6% smaller than in the measured structure from which it began. The calculation leaves out thermal and zero-point expansion."], "on_the_method": {"known_error": "We have no test on crystals of molecules or on bands as narrow as its electrons' and holes', whose masses depend strongly on the functional, and whose real carriers often hop as small polarons."}}, "run_times": {"this_property": ["r²SCAN+rVV10 single point with band energies, 6 runs (66 atoms, 18 k-points): from 12 s (bands at 1 k-point) to 2.2 min (bands at 320 k-points) on 16 vCPUs (Intel Xeon), summing to 7.0 min.", "BoltzTraP2, band interpolation and Boltzmann transport (66 atoms, 5 bands, 346 irreducible k-points): 6 s on 4 vCPUs (AMD EPYC).", "Together these used 1.9 vCPU-hours."]}}